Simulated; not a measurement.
{"property": "binding energies and charge levels of a defect pair", "host": "monoclinic HfO₂", "formula": "HfO2", "space_group": "P2_1/c", "defect": "C on a site of O next to Sr on a site of Hf", "symbol": "C_O–Sr_Hf", "method": "The defects' values and the gaps are calculated by DFT, and not measured. The main ones are the hybrid HSE06's, with PBE0's and r²SCAN's beside them where those were obtained. The program is the DFT code, a plane-wave PAW code, at 420 eV, with one mean-value k-point in each supercell. In every functional the cell is held at r²SCAN's lattice, and the host's sites and the distances between them are r²SCAN's. At each charge r²SCAN relaxed many starts in the small cell (sites, bonds made or broken, spins and random moves), and the best of those in the main cell. HSE06 then relaxed the best few at the charges that might be stable, with further starts where a carrier might settle on one atom. PBE0, whose gap is wider, relaxed HSE06's lowest states again. Charged cells have Kumagai and Oba's correction (Phys. Rev. B 89, 195205), by our own code, with the static permittivity. Band edges are the perfect crystal's in the same functional, a hybrid's from a coarse mesh plus r²SCAN's change to a fine one, and they aren't shifted to the measured gap. As a check of the size, r²SCAN's lowest structures were relaxed again in the large cell. There is no spin–orbit coupling, dispersion term or vibrational energy. Each run's spin is collinear and fixed. Open shells with no net spin were tried only on dangling bonds in a covalent crystal, or where some moments had turned over by themselves. Holes on separate anions were mostly tried only with parallel spins, so their net spin is undecided.", "known_error": "Against 60 measured levels of pairs, most of them in Si and none a deep one in an oxide, this method's HSE06 missed by 0.09 eV on average and by at most 0.42, so close levels or spins may be in the wrong order, and 14 of the 60 came out metastable or at or beyond a band's edge. Against 18 measured binding energies HSE06 missed by 0.21 eV on average and by at most 0.74, nearly always binding too strongly. Other functionals' values weren't checked against measurements. Levels in wide-gap oxides and nitrides are probably less sure, since they move with the share of exact exchange. The large cell moved about 95% of r²SCAN's levels and bindings by 0.09 eV or less, though it tends to move a layered host's further. Searching 61 defects again, with three times the random moves, found a lower state in HSE06 for 5 of them, by 0.2 to 0.5 eV, and at 7 of 183 stable charges.", "definitions": "The two parts are nearest neighbours of their kinds of site, and an interstitial lies beside its partner or on an atom beside it. A binding energy is the separate parts' energy less the pair's, so it's positive where they attract. At a fixed charge the parts share it in the cheapest way that their counted states allow, which may leave a hole (h⁺) or an electron (e⁻) to the crystal. At a given Fermi level each has its own stable charge, and electrons come and go at that level. A neutral defect is the lowest of its neutral state and its charged ones with their carriers given to the crystal, at the band's edge or self-trapped. Each charge has the lowest sites, shape and spin that were found for it, so a level may join states on unlike sites. Levels are thermodynamic. Stable charges, structures and unlabelled values are HSE06's. A level at or just beyond an edge is of a localised state, and may lie inside the real gap, above all where HSE06's is too narrow. Another functional's values are for the same charges, from its own valence band, and may lie outside its own gap. They're left out where no such state was obtained in it, or its lowest isn't counted. A state isn't counted if a carrier has over 30% of its weight spread on the far half of the atoms, so shallow, hydrogen-like levels are missing, and such a donor or acceptor shows as charged across the gap. Nor is one in which the host breaks down at an extreme charge, by joining its anions with more holes than the parts bring or by further atoms leaving their sites, though most that have a milder charge's shape do count, as do most pairs with v_O at +2. Such states weren't searched in full. A state's energy is its cell's less the perfect cell's, with its electrons exchanged at the valence band's top and no reservoir for its atoms. Its nearest atoms are in Å from its middle. An atom's moment is the spin in its share of the cell, which can be a neighbour's dangling bond's. A small v is a vacancy.", "notes_with_values_in_HSE06_unless_they_name_another_method": ["Some of these results are doubtful; see the notes after them."], "band_gap_eV": {"HSE06": 5.69, "PBE0": 6.45, "r2SCAN": 4.59}, "binding_energies": {"at_fixed_charge": [{"reaction": "C_O(+6) + Sr_Hf(-2) → C_O–Sr_Hf(+4)", "binding_eV": {"HSE06": 3.37, "PBE0": 3.39, "r2SCAN": 3.31, "r2SCAN_in_the_large_cell": 3.38}}, {"reaction": "C_O(+4) + Sr_Hf(-2) → C_O–Sr_Hf(+2)", "binding_eV": {"HSE06": 2.71, "PBE0": 2.72, "r2SCAN": 2.72, "r2SCAN_in_the_large_cell": 2.75}}, {"reaction": "C_O(+3) + Sr_Hf(-2) → C_O–Sr_Hf(+1)", "binding_eV": {"HSE06": 2.09, "PBE0": 2.1, "r2SCAN": 2.01, "r2SCAN_in_the_large_cell": 2.02}}, {"reaction": "C_O(+1) + Sr_Hf(-2) → C_O–Sr_Hf(-1)", "binding_eV": {"HSE06": 1.2, "PBE0": 1.2, "r2SCAN": 1.17, "r2SCAN_in_the_large_cell": 1.17}}, {"reaction": "C_O(0) + Sr_Hf(-2) → C_O–Sr_Hf(-2)", "binding_eV": {"HSE06": 0.64, "PBE0": 0.65, "r2SCAN": 0.61, "r2SCAN_in_the_large_cell": 0.63}}, {"reaction": "C_O(-1) + Sr_Hf(-2) → C_O–Sr_Hf(-3)", "binding_eV": {"HSE06": -0.47, "PBE0": -0.47, "r2SCAN": -0.47, "r2SCAN_in_the_large_cell": -0.48}}, {"reaction": "C_O(-2) + Sr_Hf(-2) → C_O–Sr_Hf(-4)", "binding_eV": {"HSE06": -1.73, "PBE0": -1.74, "r2SCAN": -1.68, "r2SCAN_in_the_large_cell": -1.71}}], "by_fermi_level_in_HSE06": [{"fermi_level": "the host's own trapped hole's", "reaction": "C_O(+6) + Sr_Hf(+2) + 4 e⁻ → C_O–Sr_Hf(+4)", "binding_eV": {"HSE06": 0.4}}, {"fermi_level": "mid-gap", "reaction": "C_O(+3) + Sr_Hf(-2) → C_O–Sr_Hf(+2) + e⁻", "binding_eV": {"HSE06": 2.48}}, {"fermi_level": "the conduction band's bottom", "reaction": "C_O(-2) + Sr_Hf(-2) → C_O–Sr_Hf(-4)", "binding_eV": {"HSE06": -1.73}}], "between_neutral_defects_in_HSE06": {"binding_eV": {"HSE06": 5.07}, "with_their_carriers_in_the_crystal": []}, "further_apart_in_r2SCAN": {"charge": -4, "about": "Some pairings beyond nearest neighbours, on the nearest pair's kinds of site, each relaxed once at its spin, with no search. A negative energy means that it's bound more strongly.", "pairings": [{"sites_apart_Å": 3.84, "energy_above_the_nearest_pair_eV": {"r2SCAN": -1.07}}, {"sites_apart_Å": 4.02, "energy_above_the_nearest_pair_eV": {"r2SCAN": -0.9}}, {"sites_apart_Å": 4.24, "energy_above_the_nearest_pair_eV": {"r2SCAN": -0.88}}, {"sites_apart_Å": 4.36, "energy_above_the_nearest_pair_eV": {"r2SCAN": -0.96}}, {"sites_apart_Å": 4.45, "energy_above_the_nearest_pair_eV": {"r2SCAN": -0.86}}, {"sites_apart_Å": 4.49, "energy_above_the_nearest_pair_eV": {"r2SCAN": -0.61}}, {"sites_apart_Å": 4.6, "energy_above_the_nearest_pair_eV": {"r2SCAN": -0.9}}, {"sites_apart_Å": 4.92, "energy_above_the_nearest_pair_eV": {"r2SCAN": -1.1}}]}}, "stable_charges_in_HSE06": [4, 2, 1, -1, -2, -3, -4], "charge_transition_levels": [{"transition": "(+4/+2)", "above_valence_band_eV": {"HSE06": 2.4, "PBE0": 2.78, "r2SCAN": 1.56, "r2SCAN_in_the_large_cell": 1.58}, "below_conduction_band_in_HSE06_eV": 3.29}, {"transition": "(+2/+1)", "above_valence_band_eV": {"HSE06": 3.23, "PBE0": 3.62, "r2SCAN": 2.46, "r2SCAN_in_the_large_cell": 2.5}, "below_conduction_band_in_HSE06_eV": 2.45}, {"transition": "(+1/-1)", "above_valence_band_eV": {"HSE06": 3.31, "PBE0": 3.7, "r2SCAN": 2.47, "r2SCAN_in_the_large_cell": 2.47}, "below_conduction_band_in_HSE06_eV": 2.37}, {"transition": "(-1/-2)", "above_valence_band_eV": {"HSE06": 3.64, "PBE0": 4.04, "r2SCAN": 2.87, "r2SCAN_in_the_large_cell": 2.86}, "below_conduction_band_in_HSE06_eV": 2.05}, {"transition": "(-2/-3)", "above_valence_band_eV": {"HSE06": 3.98, "PBE0": 4.36, "r2SCAN": 3.08, "r2SCAN_in_the_large_cell": 3.11}, "below_conduction_band_in_HSE06_eV": 1.71}, {"transition": "(-3/-4)", "above_valence_band_eV": {"HSE06": 4.22, "PBE0": 4.62, "r2SCAN": 3.47, "r2SCAN_in_the_large_cell": 3.51}, "below_conduction_band_in_HSE06_eV": 1.47}], "levels_of_metastable_charges_between": [{"transition": "(+4/+3)", "above_valence_band_eV": {"HSE06": 2.9, "r2SCAN": 2.07}, "below_conduction_band_in_HSE06_eV": 2.79}, {"transition": "(+3/+2)", "above_valence_band_eV": {"HSE06": 1.89, "r2SCAN": 1.04}, "below_conduction_band_in_HSE06_eV": 3.8}, {"transition": "(+1/0)", "above_valence_band_eV": {"HSE06": 3.42, "r2SCAN": 2.58}, "below_conduction_band_in_HSE06_eV": 2.27}, {"transition": "(0/-1)", "above_valence_band_eV": {"HSE06": 3.21, "r2SCAN": 2.37}, "below_conduction_band_in_HSE06_eV": 2.48}], "parts_alone": {"C_O": {"stable_charges_in_HSE06": [6, 4, 3, 1, -2], "charge_transition_levels": [{"transition": "(+6/+4)", "above_valence_band_eV": {"HSE06": 2.06, "PBE0": 2.44, "r2SCAN": 1.26, "r2SCAN_in_the_large_cell": 1.26}, "below_conduction_band_in_HSE06_eV": 3.62}, {"transition": "(+4/+3)", "above_valence_band_eV": {"HSE06": 2.62, "PBE0": 3.0, "r2SCAN": 1.74, "r2SCAN_in_the_large_cell": 1.76}, "below_conduction_band_in_HSE06_eV": 3.07}, {"transition": "(+3/+1)", "above_valence_band_eV": {"HSE06": 2.87, "PBE0": 3.25, "r2SCAN": 2.06, "r2SCAN_in_the_large_cell": 2.05}, "below_conduction_band_in_HSE06_eV": 2.82}, {"transition": "(+1/-2)", "above_valence_band_eV": {"HSE06": 2.97, "PBE0": 3.36, "r2SCAN": 2.19, "r2SCAN_in_the_large_cell": 2.2}, "below_conduction_band_in_HSE06_eV": 2.72}], "levels_of_metastable_charges_between": [{"transition": "(+6/+5)", "above_valence_band_eV": {"HSE06": 2.76, "r2SCAN": 1.94}, "below_conduction_band_in_HSE06_eV": 2.93}, {"transition": "(+5/+4)", "above_valence_band_eV": {"HSE06": 1.36, "r2SCAN": 0.58}, "below_conduction_band_in_HSE06_eV": 4.32}, {"transition": "(+3/+2)", "above_valence_band_eV": {"HSE06": 2.95, "PBE0": 3.33, "r2SCAN": 2.12, "r2SCAN_in_the_large_cell": 2.11}, "below_conduction_band_in_HSE06_eV": 2.74}, {"transition": "(+2/+1)", "above_valence_band_eV": {"HSE06": 2.79, "PBE0": 3.17, "r2SCAN": 1.99, "r2SCAN_in_the_large_cell": 1.99}, "below_conduction_band_in_HSE06_eV": 2.9}, {"transition": "(+1/0)", "above_valence_band_eV": {"HSE06": 3.08, "PBE0": 3.48, "r2SCAN": 2.31, "r2SCAN_in_the_large_cell": 2.32}, "below_conduction_band_in_HSE06_eV": 2.61}, {"transition": "(0/-1)", "above_valence_band_eV": {"HSE06": 2.87, "PBE0": 3.24, "r2SCAN": 1.99, "r2SCAN_in_the_large_cell": 2.0}, "below_conduction_band_in_HSE06_eV": 2.82}, {"transition": "(-1/-2)", "above_valence_band_eV": {"HSE06": 2.96, "PBE0": 3.36, "r2SCAN": 2.26, "r2SCAN_in_the_large_cell": 2.28}, "below_conduction_band_in_HSE06_eV": 2.73}]}, "Sr_Hf": {"stable_charges_in_HSE06": [2, 1, 0, -2], "charge_transition_levels": [{"transition": "(+2/+1)", "above_valence_band_eV": {"HSE06": 0.38, "PBE0": 0.76, "r2SCAN": -0.19, "r2SCAN_in_the_large_cell": -0.18}, "below_conduction_band_in_HSE06_eV": 5.3}, {"transition": "(+1/0)", "above_valence_band_eV": {"HSE06": 0.59, "PBE0": 0.97, "r2SCAN": -0.08, "r2SCAN_in_the_large_cell": -0.08}, "below_conduction_band_in_HSE06_eV": 5.1}, {"transition": "(0/-2)", "above_valence_band_eV": {"HSE06": 1.21, "PBE0": 1.59, "r2SCAN": 0.41, "r2SCAN_in_the_large_cell": 0.42}, "below_conduction_band_in_HSE06_eV": 4.48}], "levels_of_metastable_charges_between": [{"transition": "(0/-1)", "above_valence_band_eV": {"HSE06": 1.33, "PBE0": 1.72, "r2SCAN": 0.38, "r2SCAN_in_the_large_cell": 0.38}, "below_conduction_band_in_HSE06_eV": 4.36}, {"transition": "(-1/-2)", "above_valence_band_eV": {"HSE06": 1.08, "PBE0": 1.47, "r2SCAN": 0.44, "r2SCAN_in_the_large_cell": 0.46}, "below_conduction_band_in_HSE06_eV": 4.6}]}}, "states": [{"method": "HSE06", "charge": 4, "stable_for_fermi_levels_eV": [0.0, 2.4], "net_spin_μB": 0, "structure": "One C lies between the sites, with 3 O at 1.27 to 1.28 Å, 1 Hf at 2.43 Å and 1 Sr at 2.82 Å. One Sr lies 0.50 Å from a 7-fold site of Hf, with 8 O at 2.22 to 2.95 Å and 1 C at 2.82 Å. A 3-fold site of O is empty, 3.23 Å from the C and 1.67 Å from the Sr. Those two atoms are 2.82 Å apart.", "energy_eV": {"HSE06": 12489.468}, "of_which_Kumagai_Oba_correction_eV": 1.143, "nearest_atoms": ["C 0.18 1.91 0.28", "Sr -0.86 -0.65 -0.28", "O -0.02 1.18 1.30", "O 0.29 1.35 -0.86", "O 0.45 3.17 0.30", "O -1.92 -1.85 -1.82", "O 2.70 -1.72 0.79", "Hf 1.97 -2.97 -0.81", "O -2.35 -1.90 0.96", "O 0.93 -1.84 -2.25", "Hf 1.61 -0.56 2.06", "O 0.11 -1.80 2.26", "Hf 2.25 2.44 -0.87", "O 2.51 0.94 0.66", "O -2.11 0.89 -1.96", "O -2.60 0.96 0.87", "O 0.09 -3.72 -0.88", "Hf -1.65 2.08 2.48", "O 0.10 3.27 2.83", "O -2.14 3.50 0.96"], "next_state_found": {"method": "HSE06", "higher_by_eV": {"HSE06": 0.38}, "net_spin_μB": 0, "structure": "One C lies between the sites, with 4 O at 1.37 to 1.41 Å and 2 Hf at 2.41 to 2.71 Å. One Sr lies 0.56 Å from a 7-fold site of Hf, with 7 O at 2.20 to 2.80 Å. A 3-fold site of O is empty, 2.76 Å from the C and 1.69 Å from the Sr. Those two atoms are 2.92 Å apart. Of the host's other atoms, these have drawn apart: O–Hf from 2.16 to 3.16 Å."}}, {"method": "HSE06", "charge": 3, "stable_for_fermi_levels_eV": null, "net_spin_μB": 1, "structure": "One C lies between the sites, with 3 O at 1.35 to 1.38 Å, 2 Hf at 2.50 to 2.67 Å and 1 Sr at 2.75 Å. One Sr lies 0.42 Å from a 7-fold site of Hf, with 8 O at 2.24 to 2.99 Å and 1 C at 2.75 Å. A 3-fold site of O is empty, 3.35 Å from the C and 1.72 Å from the Sr. Those two atoms are 2.75 Å apart. Its largest moments, in μB, are 0.58 on C and 0.10 on O.", "energy_eV": {"HSE06": 12492.368}, "of_which_Kumagai_Oba_correction_eV": 0.581}, {"method": "HSE06", "charge": 2, "stable_for_fermi_levels_eV": [2.4, 3.23], "net_spin_μB": 0, "structure": "One C lies between the sites, with 2 O at 1.29 to 1.33 Å and 2 Hf at 2.38 to 2.58 Å. One Sr lies 0.33 Å from a 7-fold site of Hf, with 7 O at 2.26 to 3.04 Å. A 3-fold site of O is empty, 3.75 Å from the C and 1.78 Å from the Sr. Those two atoms are 2.99 Å apart.", "energy_eV": {"HSE06": 12494.259}, "of_which_Kumagai_Oba_correction_eV": 0.204, "nearest_atoms": ["C -0.04 2.16 0.28", "Sr -0.76 -0.68 -0.30", "O 0.30 1.39 -0.69", "O 0.60 3.32 0.15", "O 2.76 -1.91 0.79", "O -1.76 -2.04 -1.80", "Hf 2.09 -3.17 -0.78", "O -2.14 -2.10 0.99", "O 1.08 -2.09 -2.27", "Hf 1.61 -0.76 2.13", "Hf -1.29 1.74 2.27", "O -0.09 0.12 1.86", "O -2.07 3.33 0.95", "O -1.99 0.71 -1.98", "O -2.55 0.75 0.78", "Hf 2.31 2.21 -0.78", "O 0.38 2.92 2.71", "O 0.22 -3.94 -0.84", "O -1.55 3.33 -1.65", "O 0.42 -2.39 2.55", "Hf -1.08 4.85 -0.25", "O 2.60 0.74 0.74"], "next_state_found": {"method": "HSE06", "higher_by_eV": {"HSE06": 0.06}, "net_spin_μB": 0, "structure": "One C lies between the sites, with 2 O at 1.28 to 1.31 Å, 2 Hf at 2.21 to 2.84 Å and 1 Sr at 2.65 Å. One Sr lies 0.80 Å from a 7-fold site of Hf, with 8 O at 2.17 to 3.08 Å and 1 C at 2.65 Å. A 3-fold site of O is empty, 3.04 Å from the C and 1.47 Å from the Sr. Those two atoms are 2.65 Å apart."}}, {"method": "HSE06", "charge": 1, "stable_for_fermi_levels_eV": [3.23, 3.31], "net_spin_μB": 1, "structure": "One O lies between the sites, with 1 C at 1.35 Å, 2 Hf at 2.13 to 2.74 Å, 4 O at 2.34 to 2.73 Å and 1 Sr at 2.44 Å. One Sr lies on a 7-fold site of Hf, with 6 O at 2.26 to 2.47 Å and 1 C at 2.61 Å. One C lies between the sites, with 2 O at 1.35 to 1.43 Å, 1 Hf at 2.22 Å and 1 Sr at 2.61 Å. A 3-fold site of O is empty, 1.07 Å from the O, 2.24 Å from the Sr and 2.32 Å from the C. A 3-fold site of O is empty, 2.13 Å from the O, 2.07 Å from the Sr and 1.22 Å from the C. The two empty sites are 2.79 Å apart. Its largest moments, in μB, are 0.59 on C and 0.14 on O.", "energy_eV": {"HSE06": 12497.493}, "of_which_Kumagai_Oba_correction_eV": 0.012, "nearest_atoms": ["O 0.20 0.38 0.86", "Sr -0.79 -1.27 -0.64", "C 0.31 1.08 -0.29", "O 0.64 2.46 -0.13", "Hf -1.36 1.10 2.11", "Hf 2.37 1.38 -1.04", "Hf -0.43 1.07 -3.21", "O 1.20 -2.24 -0.19", "Hf 1.87 -1.67 1.61", "O -1.61 -2.81 -2.13", "O -1.96 -0.01 -2.31", "O -2.03 -2.82 0.69", "O -2.48 0.04 0.58", "O 1.34 2.06 -2.75", "O -0.41 0.17 3.73", "O 0.34 2.30 2.54", "O 0.42 -2.93 2.34", "O 0.76 -0.49 -3.75", "O 2.86 -0.07 0.40", "O -1.93 2.55 0.66", "O -1.48 2.58 -1.98", "O 2.33 -0.14 2.99"], "next_state_found": {"method": "HSE06", "higher_by_eV": {"HSE06": 0.1}, "net_spin_μB": 1, "structure": "One C lies between the sites, with 2 O at 1.38 to 1.43 Å, 2 Hf at 2.43 Å and 1 Sr at 2.83 Å. One Sr lies on a 7-fold site of Hf, with 6 O at 2.26 to 2.45 Å and 1 C at 2.83 Å. A 3-fold site of O is empty, 2.16 Å from the C and 2.22 Å from the Sr. Those two atoms are 2.83 Å apart. Its largest moments, in μB, are 0.61 on C and 0.10 on O."}}, {"method": "HSE06", "charge": 0, "stable_for_fermi_levels_eV": null, "net_spin_μB": 0, "structure": "One C lies between the sites, with 2 O at 1.45 to 1.55 Å, 3 Hf at 2.15 to 2.45 Å and 1 Sr at 2.74 Å. One Sr lies on a 7-fold site of Hf, with 6 O at 2.27 to 2.55 Å and 1 C at 2.74 Å. A 3-fold site of O is empty, 1.25 Å from the C and 1.81 Å from the Sr. Those two atoms are 2.74 Å apart.", "energy_eV": {"HSE06": 12500.91}, "of_which_Kumagai_Oba_correction_eV": 0}, {"method": "HSE06", "charge": -1, "stable_for_fermi_levels_eV": [3.31, 3.64], "net_spin_μB": 1, "structure": "One Sr lies on a 7-fold site of Hf, with 6 O at 2.27 to 2.48 Å and 1 C at 2.86 Å. One C lies 0.85 Å from a 3-fold site of O, with 1 O at 1.46 Å and 2 Hf at 2.15 to 2.24 Å. Those two atoms are 2.86 Å apart. Its largest moments, in μB, are 0.71 on C.", "energy_eV": {"HSE06": 12504.119}, "of_which_Kumagai_Oba_correction_eV": 0.173, "nearest_atoms": ["Sr -0.35 0.34 -1.35", "C 0.35 -0.34 1.35", "O 0.19 -0.88 2.69", "Hf -1.00 -2.00 1.16", "Hf 2.22 0.80 0.86", "O 1.62 1.40 -0.98", "O 0.84 -1.44 -2.13", "O -1.12 1.89 -2.94", "O -1.60 1.99 -0.12", "O -2.11 -0.98 -0.30", "O -1.58 -0.85 -3.14", "O 2.87 -0.76 2.20", "O 0.88 -2.99 1.48", "O 0.97 2.33 1.48", "O -2.38 -0.77 2.29"], "next_state_found": {"method": "HSE06", "higher_by_eV": {"HSE06": 0.07}, "net_spin_μB": 1, "structure": "One Sr lies on a 7-fold site of Hf, with 7 O at 2.28 to 3.11 Å and 1 C at 2.63 Å. One C lies between the sites, with 1 O at 1.42 Å, 3 Hf at 2.34 to 2.38 Å and 1 Sr at 2.63 Å. A 3-fold site of O is empty, 1.86 Å from the Sr and 1.51 Å from the C. Those two atoms are 2.63 Å apart. Its largest moments, in μB, are 0.67 on C and 0.11 on O."}}, {"method": "HSE06", "charge": -2, "stable_for_fermi_levels_eV": [3.64, 3.98], "net_spin_μB": 0, "structure": "One C lies between the sites, with 1 O at 1.59 Å, 3 Hf at 2.08 to 2.38 Å and 1 Sr at 2.64 Å. One Sr lies 0.38 Å from a 7-fold site of Hf, with 6 O at 2.27 to 2.64 Å and 1 C at 2.64 Å. A 3-fold site of O is empty, 1.08 Å from the C and 1.68 Å from the Sr. Those two atoms are 2.64 Å apart.", "energy_eV": {"HSE06": 12507.761}, "of_which_Kumagai_Oba_correction_eV": 0.496, "nearest_atoms": ["C -1.18 -0.23 -0.21", "Sr 1.30 0.54 0.26", "O -2.42 -0.72 -1.07", "Hf -1.31 -2.01 0.85", "Hf -0.82 0.40 -2.19", "O 0.39 2.51 0.96", "O 2.39 -0.85 1.79", "Hf -3.31 0.76 0.20", "O 0.84 1.41 -1.92", "O 2.80 -0.92 -1.02", "O -2.01 2.13 -0.84", "O 2.78 1.87 1.95", "O 3.25 1.93 -0.85", "O -2.95 -0.78 1.75", "O -0.47 -1.14 2.54", "O 0.51 -2.85 0.92", "O 0.33 -1.20 -2.70"], "next_state_found": {"method": "HSE06", "higher_by_eV": {"HSE06": 0.03}, "net_spin_μB": 0, "structure": "One Sr lies on a 7-fold site of Hf, with 6 O at 2.28 to 2.49 Å and 1 C at 2.51 Å. One C lies 0.78 Å from a 4-fold site of O, with 1 O at 1.57 Å, 3 Hf at 2.07 to 2.30 Å and 1 Sr at 2.51 Å. Those two atoms are 2.51 Å apart."}}, {"method": "HSE06", "charge": -3, "stable_for_fermi_levels_eV": [3.98, 4.22], "net_spin_μB": 1, "structure": "One C lies on a 4-fold site of O, with 3 Hf at 2.13 to 2.17 Å, 1 Sr at 2.45 Å and 1 O at 2.65 Å. One Sr lies on a 7-fold site of Hf, with 6 O at 2.28 to 2.46 Å and 1 C at 2.45 Å. Those two atoms are 2.45 Å apart. Its largest moments, in μB, are 0.72 on C.", "energy_eV": {"HSE06": 12511.738}, "of_which_Kumagai_Oba_correction_eV": 1.085, "nearest_atoms": ["C 0.64 -0.60 0.85", "Sr -0.64 0.60 -0.85", "Hf 1.15 1.01 2.15", "Hf 1.54 -2.03 -0.50", "Hf -1.07 -1.64 1.70", "O -2.61 1.66 -1.27", "O -1.89 -1.17 -0.13", "O 0.13 2.21 0.66", "O -1.44 -0.16 -3.02", "O 0.61 2.22 -2.17", "O 1.08 -0.70 -2.05", "O 0.04 -0.60 3.43", "O 0.00 -3.30 0.52", "O 2.92 -0.12 2.44", "O 2.36 -2.77 1.40"], "next_state_found": {"method": "HSE06", "higher_by_eV": {"HSE06": 0.21}, "net_spin_μB": 1, "structure": "One C lies on a 4-fold site of O, with 3 Hf at 2.13 to 2.20 Å, 1 Sr at 2.40 Å and 2 O at 2.63 to 2.64 Å. One Sr lies on a 7-fold site of Hf, with 6 O at 2.27 to 2.49 Å and 1 C at 2.40 Å. Those two atoms are 2.40 Å apart. Its largest moments, in μB, are 0.71 on C."}}, {"method": "HSE06", "charge": -4, "stable_for_fermi_levels_eV": [4.22, 5.69], "net_spin_μB": 0, "structure": "One C lies on a 4-fold site of O, with 3 Hf at 2.02 to 2.09 Å, 1 Sr at 2.39 Å and 1 O at 2.59 Å. One Sr lies on a 7-fold site of Hf, with 6 O at 2.28 to 2.49 Å and 1 C at 2.39 Å. Those two atoms are 2.39 Å apart.", "energy_eV": {"HSE06": 12515.958}, "of_which_Kumagai_Oba_correction_eV": 1.794, "nearest_atoms": ["C -0.61 0.81 0.64", "Sr 0.61 -0.81 -0.64", "Hf 0.10 2.11 2.01", "Hf -2.02 -0.37 1.55", "Hf -1.62 1.70 -0.96", "O 2.61 0.21 -0.24", "O 1.77 -2.65 -1.34", "O -0.19 0.73 -2.22", "O 1.44 -1.62 1.50", "O -0.65 -2.03 -2.36", "O -1.14 -2.15 0.53", "O -2.97 0.27 -0.29", "O -1.05 3.38 0.35", "O -0.96 0.62 3.35"], "next_state_found": {"method": "HSE06", "higher_by_eV": {"HSE06": 0.1}, "net_spin_μB": 0, "structure": "One C lies on a 4-fold site of O, with 3 Hf at 2.05 to 2.07 Å and 1 Sr at 2.45 Å. One Sr lies on a 7-fold site of Hf, with 6 O at 2.29 to 2.47 Å and 1 C at 2.45 Å. Those two atoms are 2.45 Å apart."}}], "search": {"charges_tried": [-6, -5, -4, -3, -2, -1, 0, 1, 2, 3, 4, 5, 6], "r2SCAN_relaxations_in_the_small_cell": 913, "r2SCAN_relaxations_in_the_main_cell": 94, "HSE06_relaxations": 45}, "host_crystal": {"lattice": "relaxed in r²SCAN", "primitive_cell_Å": ["5.1140 0.0000 -0.0063", "0.0000 5.1815 0.0000", "-0.8642 0.0000 5.2243"], "atoms_Å": ["Hf 0.8923 0.2168 1.5230", "Hf 3.3574 4.9648 3.6950", "Hf 3.7896 2.8075 1.0828", "Hf 0.4602 2.3740 4.1351", "O -0.1845 3.8465 2.7241", "O 4.4343 1.3350 2.4938", "O 4.0022 1.2557 5.1060", "O 0.2476 3.9258 0.1120", "O 1.6318 0.8613 3.4243", "O 2.6180 4.3202 1.7937", "O 2.1859 3.4521 4.4058", "O 2.0639 1.7294 0.8121"], "static_permittivity_in_r2SCAN_xx_yy_zz": [19.8, 18.3, 15.0], "supercells": {"small": {"atoms": 96, "nearest_image_Å": 10.6}, "main": {"atoms": 144, "nearest_image_Å": 12.4, "matrix": [[-1, 2, -1], [1, 2, 1], [2, -1, -1]], "k_point": [0.23, -0.23, -0.208]}, "large": {"atoms": 288, "nearest_image_Å": 15.9}}}, "notes_on_the_results": {"notes_with_values_in_HSE06_unless_they_name_another_method": ["C_O–Sr_Hf(+4) fits a point charge poorly, so its correction may be off by 0.2 eV, by a rough estimate.", "C_O–Sr_Hf(+1) has more of the host's atoms off their sites than at -4, so its further carriers may be held by the rearranged host as much as by the defect.", "C_O(+6) has more of the host's atoms off their sites than at -2, so its further carriers may be held by the rearranged host as much as by the defect.", "C_O(+6) has a charge correction of 3.3 eV, so its energy is less sure.", "C_O(+6) fits a point charge poorly, so its correction may be off by 0.2 eV, by a rough estimate.", "Sr_Hf(+2) has more bonds between the host's anions than at -2, so its further holes may be held by the rearranged host as much as by the defect.", "Sr_Hf(+1) has more bonds between the host's anions than at -2, so its further holes may be held by the rearranged host as much as by the defect.", "Sr_Hf(0) has more of the host's atoms off their sites than at -2, so its further carriers may be held by the rearranged host as much as by the defect.", "In HSE06 the host traps a hole by itself, 0.10 eV from the band's edge, so a further one that a defect holds no more than 0.05 eV deeper isn't counted."]}, "run_times": ["search of many r²SCAN relaxations, four at a time, in the small cell, 17 runs (96 atoms): 2,039 to 6,243 s each on 16 vCPUs (AMD EPYC).", "r²SCAN relaxation, in the main cell, 103 runs: 79 to 594 s each on 8 vCPUs (AMD EPYC, Intel Xeon).", "HSE06 band edges, in the primitive cell (12 atoms): 17 s on 32 vCPUs (AMD EPYC).", "r²SCAN band edges, in the primitive cell, 2 runs (12 atoms): 8 to 42 s each on 32 vCPUs (AMD EPYC).", "HSE06 relaxation, in the main cell, 46 runs: 7 to 23 s each on one H100.", "r²SCAN relaxation, in the large cell: 94 s on 32 vCPUs (AMD EPYC).", "r²SCAN relaxation, in the large cell, 7 runs: 7 to 15 s each on one H100.", "PBE0 relaxation, in the main cell, 8 runs: 6 to 13 s each on one H100.", "PBE0 band edges, in the primitive cell (12 atoms): 15 s on 32 vCPUs (AMD EPYC)."]}